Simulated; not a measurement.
{"formula": "UZrSe4", "space_group": "C2/m", "property": "band gap", "method": {"name": "HSE06, without phonons or spin–orbit coupling", "program": "dft", "known_error": "We have no test on such magnets, and in our tests on four magnetic dioxides of actinides HSE06 missed the measured gap by 0.3 eV on average."}, "notes": ["The least direct gap is taken within one spin.", "HSE06 with spin–orbit coupling isn't set up here for magnets.", "Spin–orbit coupling, which is left out, splits a partly filled f shell, and may change this gap markedly.", "Coordinates of k are in the reciprocal axes of the conventional cell.", "The remaining notes are on the crystal's structure and ground state.", "A partly filled 5f shell has several states in r²SCAN, and a calculation can end in one that is up to 0.1 eV per atom above the lowest, with another gap and another ranking of the magnetic orders.", "The ground state's moments on uranium are the spins alone, without the orbital moments that spin–orbit coupling brings. The real moments on uranium, and their order, may be quite different, or they may vanish.", "r²SCAN puts the filled 5f levels of uranium too high and the empty ones too low, which can close a gap, and then makes its magnetic order unreliable.", "r²SCAN+rVV10 can give a metal moments that are too large, or that the real one lacks, and can choose the wrong order."], "caution": "The crystal's structure or ground state is in some doubt; see the notes after the results.", "structure": {"cell": {"a": 12.709, "b": 3.982, "c": 6.888, "beta": 101.04}, "sites": [["U", "2a", 0, 0, 0], ["Zr", "2d", 0, 0.5, 0.5], ["Se", "4i", 0.1218, 0, 0.3873], ["Se", "4i", 0.3759, 0, 0.1382]], "relaxed_in": "r²SCAN+rVV10", "starting_structure": "a calculated one from the Alexandria database"}, "values": {"band_gap_eV": 1.27, "gap_type": "indirect", "valence_top_at": "Γ", "conduction_bottom_at": "zone-boundary point k = (1, 0, 0)", "least_direct_gap_eV": 1.45, "least_direct_gap_at": "zone-boundary point k = (1, 0, 0)", "band_gap_with_spin_orbit_eV": null}, "ground_state": {"method": "r²SCAN+rVV10", "program": "dft", "energy_above_hull_meV_per_atom": 55, "band_gap_eV": 0.0, "band_gap_with_spin_orbit_eV": 0.0, "magnetic_order": "ferromagnetic", "kind_of_order_is_decided_in_this_method": false}, "notes_on_the_results": {"notes": ["Both edges belong to the majority spin.", "The structure was relaxed as a metal's, since r²SCAN+rVV10 leaves it no gap.", "The remaining notes are on the crystal's structure and ground state.", "The magnetic order is undecided, since the lowest states are too close to rank with confidence."]}, "run_times": {"this_property": ["HSE06 single point with band energies, unfinished (6 atoms, 96 k-points, bands at 8 k-points, spin-polarised): 5.0 h on 16 vCPUs (Intel Xeon).", "PBEsol+U single point, 2 runs (6 atoms, 16 k-points, spin-polarised): 7 to 57 s each on 4 vCPUs (Intel Xeon).", "PBEsol+U search for the lowest filling of the orbitals (6 atoms, 16 k-points, spin-polarised, light settings): 62 s on 4 vCPUs (Intel Xeon).", "HSE06 single point with band energies (6 atoms, 96 k-points, bands at 8 k-points, spin-polarised): 2.3 h on 16 vCPUs (Intel Xeon).", "Together these used 117 vCPU-hours."]}}